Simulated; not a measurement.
{"formula": "BaGa4O7", "space_group": "C2/c", "property": "relaxed structure and formation energy", "method": {"name": "r²SCAN", "program": "dft", "known_error": "On oxides and halides in our tests, it missed measured formation enthalpies by 0.07 eV per atom and volumes by 1% on average. Its competing phases and elements may have used any of our builds. Put on one zero, their energies agreed within 0.13 meV per atom in nine of ten, but about one magnetic run in fifty ended in another state."}, "notes": ["A learned potential took the relaxation's first steps, and DFT finished it. No distortion of lower symmetry was looked for, except any that an order of spins or orbitals brings, so the crystal may be unstable against one.", "The hull is built from a list of measured and predicted phases of these elements, in the same method. Most of those were relaxed by a learned potential and then loosely by DFT, which in a few left the potential's cell as it was.", "A label such as Ga1 counts that element's sites, in the structure's order.", "The formation energy is relative to bcc Ba, α-Ga and O₂ molecules.", "The relaxed crystal is itself among the listed phases, one from the Materials Project.", "The gap in r²SCAN is typically 20 to 30% too narrow, by our tests."], "structure": {"cell": {"a": 13.663, "b": 9.41, "c": 5.786, "beta": 104.59}, "sites": [["Ba", "4e", 0, 0.1914, 0.25], ["Ga", "8f", 0.1211, 0.4362, 0.7788], ["Ga", "8f", 0.1736, 0.0871, 0.7945], ["O", "4e", 0, 0.4774, 0.25], ["O", "8f", 0.1221, 0.0367, 0.0458], ["O", "8f", 0.1274, 0.2585, 0.6693], ["O", "8f", 0.1861, 0.4401, 0.1078]], "relaxed_in": "r²SCAN", "before_relaxation": {"source": "a calculated one from the Materials Project", "space_group": "C2/c", "cell": {"a": 13.708, "b": 9.443, "c": 5.803, "beta": 104.55}, "sites": [["Ba", "4e", 0, 0.1911, 0.25], ["Ga", "8f", 0.121, 0.4362, 0.7779], ["Ga", "8f", 0.174, 0.0871, 0.7951], ["O", "4e", 0, 0.4775, 0.25], ["O", "8f", 0.1225, 0.0365, 0.0464], ["O", "8f", 0.1278, 0.2584, 0.6696], ["O", "8f", 0.1858, 0.4402, 0.1069]]}}, "values": {"formation_energy_eV_per_atom": -2.293, "energy_above_hull_meV_per_atom": 23, "cohesive_energy_eV_per_atom": 5.07, "band_gap_eV": 3.09, "gap_is_direct": true, "least_direct_gap_eV": 3.09, "density_g_per_cm3": 4.87, "volume_Å3_per_atom": 15.0, "magnetic_order": "none", "dimensions_of_bonding": 3, "is_polar": false, "nearest_neighbours_Å": {"Ga–O": 1.8, "Ba–O": 2.68}, "neighbours": {"Ba": "7 O at 2.68 to 2.98 Å [2 more O at 3.70 Å]", "Ga1 and Ga2": "4 O at 1.80 to 1.89 Å [GaO₄ tetrahedron, angles 102 to 121°]", "O1 and O3": "2 Ga at 1.80 to 1.82 Å (127 to 137° apart) and 1 Ba at 2.68 to 2.69 Å", "O2": "2 Ga at 1.83 and 1.85 Å (129° apart) and 2 Ba at 2.70 and 2.98 Å", "O4": "3 Ga (1 at 1.87 and 2 at 1.89 Å)"}, "shortest_distances_of_other_pairs_Å": {"Ga–Ga": 3.13, "Ba–Ga": 3.5}, "lowest_mixture_of_other_formulas": [{"formula": "Ba2Ga6O11", "space_group": "Pnnm", "share_of_atoms": 0.704, "formation_energy_eV_per_atom": -2.368, "structure_is_from": "the Materials Project"}, {"formula": "BaGa12O19", "space_group": "P6_3mc", "share_of_atoms": 0.296, "formation_energy_eV_per_atom": -2.173, "structure_is_from": "the Materials Project"}], "energy_above_that_mixture_meV_per_atom": 17}, "notes_on_the_results": {"notes": ["Through its 7 O, Ba shares edges with 2 Ba and 4 Ga, and corners with 6 Ga. Through its 4 O, Ga1 shares corners with 2 Ba and 6 Ga (Ga–O–Ga 112 to 137°). Through its 4 O, Ga2 shares edges with 2 Ba, and corners with 1 Ba and 5 Ga (Ga–O–Ga 119 to 137°).", "The crystal lies 23 meV per atom above another structure of this formula, one built by analogy with a form of BaFe₄O₇, in space group P6_3/m. That structure has a formation energy of −2.316 eV per atom and 12.8 Å³ per atom, and is listed with 24 atoms in its primitive cell. On its own mesh of k-points, that structure's gap is 3.8 eV in r²SCAN.", "No moments survive from a start with parallel spins.", "The band gap is direct, at Γ. The valence bands are as high at the zone-boundary point k = (1, 0, 0), to within 0.01 eV. Here k is in the reciprocal axes of the conventional cell."]}, "run_times": {"relaxation_and_ground_state": ["The learned potential PET-MAD, first guess at the structure, which DFT may not use (24 atoms): 13 s on 4 vCPUs (Intel Xeon).", "r²SCAN single point, 2 runs (24 atoms): 17 s (30 k-points, spin-polarised) and 22 s (112 k-points) on 4 vCPUs (AMD EPYC 9R45).", "r²SCAN relaxation (24 atoms, 30 k-points, 5 steps): 27 s on 4 vCPUs (Intel Xeon).", "r²SCAN single point with band energies, 2 runs (24 atoms, 30 k-points): 16 s (bands at 21 k-points) and 38 s (bands at 78 k-points) on 4 vCPUs (Intel Xeon 6975P-C).", "Together these used 8.9 vCPU-minutes."]}}